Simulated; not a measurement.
{"formula": "Pt2Te3Se", "space_group": "C2/m", "property": "orbital make-up of the electronic states", "method": {"name": "r²SCAN+rVV10, with Löwdin's projections of the states", "program": "our DFT code", "known_error": "In our tests on 61 crystals, our DFT code and VASP agreed within 0.05 eV on a centre and 1 point on a share nine times in ten, but another choice of orbitals often changes a share by 10 to 60% of itself, and typically moves a centre by 0.1 eV, or by 0.3 for an early metal's d and 0.7 for a metal's p."}, "notes": ["Our DFT code projects the states on free atoms' orbitals, made orthogonal by Löwdin's method, and our own script averages over energy, so counts and shares are approximate.", "A shell's centre is the mean energy of the middle 80% of its filled states, over all its element's atoms, and its marks are the means around their 10% and 90% points. Its count includes its share of the bonds, so a formally empty shell has one too.", "Energies are from the Fermi level, and states are counted down to −12 eV, or −17 for Te 5s, Te 5p and Se 4p. A shell may have gaps between its marks, so its centre is a mean and needn't be a level. Weight in a distant band can pull a mark far out, and the centre too.", "Densities of states are of both spins, and are converged to about 5%, except beside narrow peaks and in dips. Those at the Fermi level are averaged over about 0.1 eV, so beside a steep edge they take in its tail.", "The rest of the states lies in shells that aren't named, such as most elements' outer s, or in no orbital, as between the atoms. Most metals' empty p shells aren't projected on, so their neighbours' counts and shares take in part of that weight.", "These states are calculated without spin–orbit coupling, which would split Pt 5d, Se 4p and Te 5p."], "structure": {"cell": {"a": 12.57, "b": 3.976, "c": 12.531, "beta": 113.6}, "sites": [["Pt", "4i", 0.1214, 0, 0.3727], ["Pt", "4i", 0.3753, 0, 0.1263], ["Te", "4i", 0.1109, 0, 0.7258], ["Te", "4i", 0.1429, 0, 0.0243], ["Te", "4i", 0.3549, 0, 0.4769], ["Se", "4i", 0.4014, 0, 0.7685]], "relaxed_in": "r²SCAN+rVV10", "starting_structure": "a calculated one from the Alexandria database"}, "values": {"filled_shells": {"Pt 5d": {"electrons_per_atom": 8.7, "centre_eV": -4.33, "lower_mark_eV": -6.1, "upper_mark_eV": -2.5}, "Te 5s": {"electrons_per_atom": 1.9, "centre_eV": -12.08, "lower_mark_eV": -13.4, "upper_mark_eV": -6.7}, "Te 5p": {"electrons_per_atom": 4.1, "centre_eV": -3.98, "lower_mark_eV": -6.7, "upper_mark_eV": -1.2}, "Se 4p": {"electrons_per_atom": 4.4, "centre_eV": -3.9, "lower_mark_eV": -6.5, "upper_mark_eV": -1.3}}, "states_at_the_fermi_level_per_eV_per_atom": 0.36, "mean_states_per_eV_per_atom_in_ranges_from_the_fermi_level": {"−1.5 to 0 eV": 0.33, "−0.3 to 0 eV": 0.23, "0 to 0.3 eV": 0.44, "0 to 1.5 eV": 0.55}, "shares_at_the_fermi_level_percent": {"Te 5p": 45, "Pt 5d": 30, "Se 4p": 15, "Te 5s": 5, "the rest": 5}, "states_at_the_fermi_level_per_eV_per_atom_of_its_element": {"Pt 5d": 0.33, "Te 5s": 0.034, "Te 5p": 0.32, "Se 4p": 0.33}}, "ground_state": {"method": "r²SCAN+rVV10", "program": "our DFT code", "energy_above_hull_meV_per_atom": 16, "magnetic_order": "none"}, "notes_on_the_results": {"notes": ["Within 1.5 eV of the Fermi level the density of states, per eV and atom and averaged over about 0.1 eV, is highest (0.65) at +1.20 eV. Within 1.5 eV of the Fermi level it is lowest (0.17) at −0.25 eV."]}, "run_times": {"this_property": ["Our DFT code, r²SCAN+rVV10 single point with density of states (12 atoms, 10×10×10 k-mesh, 18×18×18 k-mesh for the density of states): 4.8 min on 16 vCPUs (AMD EPYC)."]}}